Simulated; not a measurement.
{"formula": "RuPdGa2", "space_group": "Fm-3m", "property": "optical response and colour of a metal", "method": {"name": "r²SCAN", "program": "dft", "known_error": "In our tests on 21 metals, its reflectance near 633 nm missed the measured one by 4 percentage points in the median, but by 19 to 28 in copper, TiN and AuAl₂, and in an earlier test by 38 in VN."}, "notes": ["The spectrum is that of independent particles, without local fields or spin–orbit coupling. The free electrons' damping isn't calculated, but taken as 0.1 eV. The transitions between bands are smeared by 0.1 eV, and their lifetimes, which would smooth peaks and dips, are left out.", "A reflectance is a flat surface's at normal incidence, and the colour is that of its mirror reflection in daylight. They and ε are means over polarisations. The film is free-standing and has that mean ε, and the sunlight is AM1.5G. The sphere is far smaller than the wavelength, and a value for a range is a mean over photon energy. The dip is the lowest clear local minimum from 390 to 750 nm, and its place is only rough.", "The lowest plasmon is taken as the first energy at which ε₁ rises through zero with an ε₂ under 2, or under 5 if that zero is sharp. The strongest peak of energy loss can lie far higher. Over 8 eV ε₁ often grazes zero, so the plasmon can be many eV wide, and another zero could have counted. Its energy hasn't been tested against measurement."], "caution": "The crystal's structure or ground state is in some doubt; see the notes after the results.", "structure": {"cell": {"a": 6.055}, "sites": [["Ru", "4a", 0, 0, 0], ["Pd", "4b", 0.5, 0.5, 0.5], ["Ga", "8c", 0.25, 0.25, 0.25]], "relaxed_in": "r²SCAN", "starting_structure": "a calculated one from the Alexandria database"}, "values": {"unscreened_plasma_energy_of_free_electrons_eV": 5.32, "lowest_plasmon_eV": 19.31, "interband_onset_eV": null, "reflectance_percent": {"450 nm": 43, "550 nm": 52, "633 nm": 45, "650 nm": 45}, "permittivity_at_633_nm": {"ε1": 3.4, "ε2": 14}, "dip_in_reflectance": {"wavelength_nm": 410, "reflectance_percent": 36}, "interband_ε2": {"0.5 eV": 35, "0.75 eV": 28, "1 eV": 22, "1.25 eV": 20, "1.5 eV": 17, "2 eV": 14, "3 eV": 8.9, "5 eV": 6.9}, "colour_CIELAB": {"L*": 76, "a*": -9, "b*": 6, "C*": 11}, "sunlight_absorbed_by_an_opaque_piece_percent": 45, "daylight_through_a_10_nm_film_percent": 26, "absorption_of_a_small_sphere_in_water_um2_per_um3": {"400 to 700 nm": 18, "700 to 1350 nm": 7.5}, "mean_interband_ε2_from_800_to_2500_nm": 24}, "ground_state": {"method": "r²SCAN", "program": "dft", "energy_above_hull_meV_per_atom": 82, "magnetic_order": "none"}, "notes_on_the_results": {"notes": ["The mean ε₁ first rises through zero at 1.75 eV, but with an ε₂ of 14 that is too damped to count as a plasmon. The lowest zero that is sharp, or has little loss, is the plasmon at 19.31 eV.", "Up to 8 eV, the mean ε₂ of the transitions between bands has local peaks of 38 at 0.6 eV, 19 at 2.2 eV, 11 at 3.4 eV and 13 at 6.5 eV. It is already over 1 at 0.3 eV, the lowest energy that is looked at, so no onset is given. A clear window, in which it stays under 1 just above the plasmon, is looked for only where the plasmon lies under 5 eV.", "Between 0.5 and 5 eV, a small sphere of it in water absorbs with its most prominent peak at 2.84 eV, where its cross-section for each volume is 28 μm² per μm³ and ε is 0.41 + 9.2i. By 5 eV that cross-section has risen further, to 51. The sphere's plasmon needs ε₁ near −3.5 and a small ε₂.", "The remaining notes are on the crystal's structure and ground state.", "Another structure of this formula, one from Alexandria in space group P4/mmm, lies 62 meV per atom below the crystal."]}, "run_times": {"this_property": ["r²SCAN single point with independent-particle optics (4 atoms, 10×10×10 k-mesh, 59 bands, k·p interpolation between the k-points): 39 s on 4 vCPUs (Intel Xeon)."]}}